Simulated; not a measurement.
{"formula": "Rb4RuH6", "space_group": "R-3c", "property": "spin–orbit splittings at the band edges", "method": {"name": "r²SCAN with spin–orbit coupling", "program": "dft", "known_error": "In our tests on 11 semiconductors with no atom heavier than tellurium, r²SCAN's split-off energies were typically 5% under the measured ones (in Carrier and Wei, arXiv:cond-mat/0403409), while its gaps are usually too narrow, and its spin splittings have had only one test against measurement (Sakano et al., arXiv:1205.3005)."}, "notes": ["The bands, and so the gap, were made self-consistent with spin–orbit coupling, with no atom moved.", "The crystal has an inversion, which with time reversal keeps every level twofold, so no band's spins are split."], "structure": {"cell": {"a": 10.548, "c": 13.595}, "sites": [["Rb", "6a", 0, 0, 0.25], ["Rb", "18e", 0.3664, 0, 0.25], ["Ru", "6b", 0, 0, 0], ["H", "36f", 0.0147, 0.1442, 0.4254]], "relaxed_in": "r²SCAN", "starting_structure": "a guess, made by putting other elements into another crystal's structure, and relaxing or resizing it with learned potentials"}, "values": {"r²SCAN_gap_without_the_coupling_eV": 0.71, "r²SCAN_gap_with_the_coupling_eV": 0.66, "valence_top_at": "Γ", "conduction_bottom_at": "Γ", "valence_spin_splitting_meV": 0, "valence_spin_splitting_coefficient_α_eV_Å": 0, "conduction_spin_splitting_meV": 0, "conduction_spin_splitting_coefficient_α_eV_Å": 0}, "ground_state": {"method": "r²SCAN", "program": "dft", "energy_above_hull_meV_per_atom": 40, "magnetic_order": "none"}, "notes_on_the_results": {"notes": ["Without the coupling, the valence edge at Γ has three levels within 94 meV. With it, the second pair of levels there lies 157 meV lower than the first, and the third 210 meV lower. The closest fit to one threefold level has a split-off energy of 164 meV, with the reverse of the coupling's sign in p orbitals. That doesn't count as a value, since without the coupling another level lies only 256 meV beyond them, and may be among those pairs.", "Without the coupling, the conduction edge isn't a threefold level that lies clear of the other bands, so it gets no split-off energy.", "The remaining notes are on the crystal's structure and ground state.", "At its size, the gap in r²SCAN is typically 20 to 40% too narrow, by our tests, and can be under half the real one."]}, "run_times": {"this_property": ["r²SCAN+SOC single point with band energies (22 atoms, 50 k-points, with a search for the band edges over many further k-points): 8 s on 16 vCPUs (AMD EPYC)."]}}